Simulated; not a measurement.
{"formula": "MgNbMn4", "space_group": "F-43m", "property": "optical response and colour of a metal", "method": {"name": "r²SCAN", "program": "dft", "known_error": "In our tests on 21 metals, its reflectance near 633 nm missed the measured one by 4 percentage points in the median, but by 19 to 28 in copper, TiN and AuAl₂, and in an earlier test by 38 in VN."}, "notes": ["The spectrum is that of independent particles, without local fields or spin–orbit coupling. The free electrons' damping isn't calculated, but taken as 0.1 eV. The transitions between bands are smeared by 0.1 eV, and their lifetimes, which would smooth peaks and dips, are left out.", "A reflectance is a flat surface's at normal incidence, and the colour is that of its mirror reflection in daylight. They and ε are means over polarisations. The film is free-standing and has that mean ε, and the sunlight is AM1.5G. The sphere is far smaller than the wavelength, and a value for a range is a mean over photon energy.", "These are the figures of the magnetic order that is given, and can change much with that order. The plasma energy and colour can be far off if the moments are false. Its magnetic order, with its orbitals, has less symmetry than the structure, and so adds to any difference between polarisations. Domains, or warmth, would average that part out.", "The lowest plasmon is taken as the first energy at which ε₁ rises through zero with an ε₂ under 2, or under 5 if that zero is sharp. The strongest peak of energy loss can lie far higher. Over 8 eV ε₁ often grazes zero, so the plasmon can be many eV wide, and another zero could have counted. Its energy hasn't been tested against measurement.", "The remaining notes are on the crystal's structure and ground state.", "r²SCAN can give a metal moments that are too large, or that the real one lacks, and can choose the wrong order."], "caution": "The crystal's structure or ground state is in some doubt; see the notes after the results.", "structure": {"cell": {"a": 7.04}, "sites": [["Mg", "4a", 0, 0, 0], ["Nb", "4c", 0.25, 0.25, 0.25], ["Mn", "16e", 0.6257, 0.6257, 0.6257]], "relaxed_in": "r²SCAN", "starting_structure": "a calculated one from the Alexandria database"}, "values": {"unscreened_plasma_energy_of_free_electrons_eV": 2.34, "polarisation_of_plasmon_and_onset": "in the direction in which the crystal conducts best", "lowest_plasmon_eV": 16.31, "interband_onset_eV": null, "reflectance_percent": {"450 nm": 58, "550 nm": 61, "633 nm": 64, "650 nm": 64}, "permittivity_at_633_nm": {"ε1": -6.3, "ε2": 30}, "interband_ε2": {"0.5 eV": 67, "0.75 eV": 61, "1 eV": 60, "1.25 eV": 43, "1.5 eV": 39, "2 eV": 29, "3 eV": 16, "5 eV": 8.6}, "plasmonic_quality_−ε1/ε2_at_633_nm": 0.21, "colour_CIELAB": {"L*": 83, "a*": 1, "b*": 4, "C*": 4}, "sunlight_absorbed_by_an_opaque_piece_percent": 37, "daylight_through_a_10_nm_film_percent": 18, "width_of_hyperbolic_range_eV": null, "absorption_of_a_small_sphere_in_water_um2_per_um3": {"400 to 700 nm": 13, "700 to 1350 nm": 3.3}, "mean_interband_ε2_from_800_to_2500_nm": 53}, "ground_state": {"method": "r²SCAN", "program": "dft", "energy_above_hull_meV_per_atom": 109, "magnetic_order": "antiferromagnetic"}, "notes_on_the_results": {"notes": ["The free electrons' plasma energy is 2.34 eV (2.7 along b, 2.7 along a and 1.5 along c). The plasmon is given for light polarised in the direction in which the crystal conducts best. That polarisation's ε₁ first rises through zero at 0.30 eV, but with an ε₂ of 128 that is too damped to count as a plasmon. The lowest zero that is sharp, or has little loss, is the plasmon at 16.31 eV.", "For light polarised in the direction in which the crystal conducts best, the ε₂ of the transitions between bands is already over 1 at 0.3 eV, the lowest energy that is looked at, so no onset is given. A clear window, in which it stays under 1 just above the plasmon, is looked for only where the plasmon lies under 5 eV.", "At 633 nm, depending on the polarisation, the reflectance runs from 62 to 65%, a contrast of 4 points by the unrounded values.", "The absorption of a small sphere of it in water has no strong, clear peak between 0.5 and 5 eV, but rises to 61 μm² per μm³ by 5 eV. The sphere's plasmon needs ε₁ near −3.5 and a small ε₂.", "From 1.06 eV to 1.50 eV, ε₁ is negative for one polarisation and positive for another. But to count as hyperbolic it has to be larger in size than ε₂ in both, and no such range is 0.05 eV wide. Within that stretch it comes nearest at 1.16 eV, where ε is −2.9 + 49i along b and 5.2 + 52i along c.", "The order of its spins splits polarisations that the structure makes alike, so its contrast between polarisations and any hyperbolic range may owe something to that order, and aren't given as values.", "The remaining notes are on the crystal's structure and ground state.", "In its magnetic order, a distortion strains the crystal by up to 0.5% and shifts atoms by up to 0.03 Å, which is averaged out in the structure that is given."]}, "run_times": {"this_property": ["r²SCAN single point with independent-particle optics (12 atoms, 490 k-points, 245-point k-mesh for the optics, 189 bands, k·p interpolation between the k-points, spin-polarised): 80 s on 16 vCPUs (AMD EPYC)."]}}